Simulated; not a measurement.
{"formula": "AgReF6", "space_group": "R-3", "property": "refractive index and optical absorption", "method": {"name": "r²SCAN by independent particles, moved to HSE06's gap, without excitons, local fields, phonons or spin–orbit coupling", "program": "dft", "known_error": "We have no test on magnets, and in our tests on 54 other crystals with direct gaps over 1.2 eV, it missed the refractive index measured below the gap by 3% on average."}, "notes": ["Spin–orbit coupling, which is left out, may change the gap and this spectrum.", "The onsets share the error of HSE06's gap. In our one test on a magnet of a 4d or 5d metal HSE06's gap was about 2 eV wider than the measured one, and in 44 magnetic insulators of 3d metals it missed by 0.7 eV on average.", "Coordinates of k are in the reciprocal axes of the conventional cell.", "The remaining notes are on the crystal's structure and ground state.", "The magnetic orders were compared without spin–orbit coupling, which is strong on Re, and can change which is lowest.", "r²SCAN can choose the wrong magnetic order, or give one to a crystal that really has none."], "caution": "Some of these results are doubtful; see the notes after them.", "values": {"refractive_index_at_long_wavelengths": 1.76, "electronic_permittivity": 3.1, "refractive_index_at_589_nm": 1.06, "refractive_index_at_589_nm_by_polarisation": {"across c": 1.07, "along c": 1.06}, "birefringence_at_long_wavelengths": 0.202, "birefringence_at_589_nm": 0.586, "abbe_number": null, "onset_of_direct_absorption_at_1_per_μm_eV": 1.78, "onset_above_band_gap_eV": 0.11, "onset_of_direct_absorption_at_10_per_μm_eV": 1.93, "direct_absorption_at_589_nm_per_μm": 9.9, "efficiency_of_an_ideal_solar_cell_0.5_μm_thick_by_direct_absorption_percent": 17.2}, "structure": {"cell": {"a": 5.222, "c": 15.674}, "sites": [["Ag", "3a", 0, 0, 0], ["Re", "3b", 0, 0, 0.5], ["F", "18f", 0.0172, 0.3023, 0.4289]], "relaxed_in": "r²SCAN", "starting_structure": "a calculated one, made by putting other elements into a structure from the Materials Project or the Crystallography Open Database and relaxing it with the learned potential PET-OMat"}, "ground_state": {"method": "r²SCAN", "program": "dft", "energy_above_hull_meV_per_atom": 0, "magnetic_order": "ferromagnetic", "kind_of_order_is_decided_in_this_method": false}, "notes_on_the_results": {"notes": ["Every transition is moved up by 1.42 eV, which makes the least direct gap 1.78 eV, as in HSE06. The band gap in HSE06 is 1.66 eV, and without phonons nothing is absorbed between the two.", "The transition across r²SCAN's least direct gap, at a point near k = (0.06, 0.14, 0.28), is forbidden or nearly so: its Kane energy 2|p|²/m is under 0.01 eV. No transition at that point up to 3.0 eV higher has a mean Kane energy of 1 eV.", "The polarisations' onsets lie close together: their spread, from where one reaches 1 per μm to where all do, is 0.03 eV.", "Up to 9 eV, the mean ε₂, smoothed by 0.1 eV, has 8 peaks, of which the lowest in energy and the most prominent are 2.3 at 2.0 eV, 1.2 at 3.0 eV, 1.4 at 4.4 eV and 4.2 at 7.8 eV.", "Light of 589 nm lies above the direct gap, so the index there is the real part of a complex one, which we haven't tested and which can change fast with the wavelength. The mean index doesn't rise from 656 nm to 486, where it is 2.09 and 1.75, so it has no Abbe number.", "Sunlight (AM1.5G) offers 23.6 mA/cm² above the band gap of 1.66 eV, of which a film 500 nm thick on a mirror, with no reflection at its front, absorbs 13.9 by direct transitions. With only the radiative loss of a perfect absorber with that gap, a film's efficiency would be 17.2%. That is as uncertain as the absorption near the edge.", "The shift exceeds the gap that it corrects, so the strength of the absorption near the edge is uncertain. Where that absorption is strong, the index is uncertain too, even at long wavelengths. In a magnet one shift for all transitions is crude, and those within an ion's own shell, which colour many such crystals, are missing. Its magnetic order, with its orbitals, has less symmetry than the given structure, and so adds to any difference between polarisations. Domains, or warmth, would average that part out. If p, d or f levels of Re form a band edge, spin–orbit coupling mixes them, which can brighten a weak or forbidden transition, though not one that parity forbids.", "The order of its spins splits polarisations that the given structure makes alike, so the spread of the onsets is unsure, and the birefringence may owe something to that order.", "The remaining notes are on the crystal's structure and ground state.", "The magnetic order is undecided, since the lowest states are too close to rank with confidence.", "A distortion to a lower symmetry strains the crystal by up to 2.5% and shifts atoms by up to 0.06 Å, which is averaged out in the structure that is given.", "Without a U, the gap in r²SCAN of a compound with moments on an open d shell can be several times too narrow."]}, "run_times": {"this_property": ["HSE06 single point with band energies (8 atoms, 60 k-points, bands at 9 k-points, spin-polarised): 33 s on 16 vCPUs (AMD EPYC).", "r²SCAN single point with independent-particle optics, 2 runs (8 atoms, 336 k-points, spin-polarised): 34 s (1 k-point for the optics, 16 empty bands) and 3.5 min (32 empty bands, k·p interpolation between the k-points) on 16 vCPUs (AMD EPYC).", "Together these used 74 vCPU-minutes."]}}